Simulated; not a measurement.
{"film": "amorphous In–Ga–Zn oxide (In:Ga:Zn = 1:1:2)", "defect": "an oxygen vacancy", "method": "Plane-wave PAW DFT in VASP 6.6.1, with the potentials In_d, Ga_d_GW, Zn, O and H, at 450 eV, in a periodic amorphous cell of about 72 metal atoms, made self-consistent at the one k-point (¼, ¼, ¼). Each run begins with a rough one in PBEsol, which in a charged cell gives a BRMIX warning, as it starts from neutral atoms. Every run is a single point at a structure that r²SCAN relaxed in our DFT code, in a cell that a learned potential had quenched. A defect's structure is a minimum from a search about one site. It needn't be the lowest there, nor its charge the stable one. The cell has one defect for about 100 O, and a uniform background cancels any charge. Its O are matched to the perfect film's by the least movement, which also names any vacant site, and a distance from the defect is from the nearest of that site and its H. The O K edge is the absorption of X-rays by one O's 1s electron, in the dipole approximation, as the mean of three polarisations. The cell is made self-consistent, without spin, with a whole 1s electron or half of one taken from that O and from the cell, in the meta-GGA r²SCAN or LAK. With that density held, the empty levels are found at four special k-points. A line's energy is its level, plus the cost in total energy of the whole hole in the same functional, plus one constant for each method, which puts crystalline ZnO's highest peak at 537.6 eV, the median of seven published spectra, which span 1.1 eV. Lines are Gaussians, 1 eV wide at half height, and there are no vibrations or excitations of a second electron. Everything is for 528 to 548 eV. The edge is where the cross-section first reaches 0.25 Mb, the mean energy is weighted by it, and a peak is a maximum that stands out by 3% of the highest. An initial-state shift is the depth of r²SCAN's 1s level with no hole, less the mean in the perfect cell. For that, the levels of the half of the atoms that lie furthest from the defect are aligned with the perfect cell's. The O is the hydroxyl's, or at a vacancy the one within 4 Å whose level the vacancy changes most, up or down. It's compared with the O at the same site of the perfect film. A film's spectrum would be the mean over all its O. The initial-state shifts aren't corrected for the charged defect's periodic images or background. In, Ga and Zn count as bonded to O within 2.65, 2.35 and 2.5 Å, and to H within 2.45, 2.2 and 2.25, and H to O within 1.3.", "film's_making": "The film is modelled by 8 cubic, periodic and stoichiometric cells of 162 atoms, with no surface and no hydrogen of their own. A learned potential cooled each from a melt, at 30 K/ps from 1,900 to 700 K, at no pressure. Most compositions were cooled more slowly, but those like this one then tend to crystallise. r²SCAN relaxed the cells to zero pressure, though a cube keeps a shear stress of about 1 GPa, and aged them: it put a vacancy (neutral, and +2) or a proton at each O, or a hydride beside each metal atom, relaxed, undid that and relaxed again, and kept any form that was over 0.04 eV lower with no O–O or metal–metal bond. A wider search can still find lower ones. A sputtered or ALD film isn't made so, and its structure may differ.", "known_errors": "At three sites in r²SCAN with a whole hole, a 3×3×3 mesh in place of the four k-points changed the cross-section by 1% on average, and moved the edge and peaks by at most 0.1 eV, though a faint peak can come or go. No larger cell was tried, and no second code has repeated a spectrum.", "lab_check": "Six measured peaks of crystalline β-Ga₂O₃, In₂O₃ and Mg(OH)₂ were compared with our nearest ones. On the scale that we had fixed beforehand, from the highest peaks of ZnO and MgO, r²SCAN's with a whole hole were 1.0 eV off on average, or 30% of the peaks' spacing, which misses our bar of 15%. That matched different peaks of MgO, so after seeing the spectra we set the scale here on ZnO alone. On it the miss is 0.5 eV (15%) with a whole hole in either functional, which is no fresh test. Half a hole does as well on the oxides, but gives no separate first peak in the hydroxide. The heights weren't checked, and we found no measured spectrum of a film like these or of a defect.", "series": "O K edges: oxygen vacancies in amorphous In–Ga–Zn oxide (In:Ga:Zn = 1:1:2)", "cell": {"name": "cell 2, site 103", "atoms_with_no_defect": "In18 Ga18 Zn36 O90", "side_Å": 12.79, "film's_density_g/cm³": 5.67}, "charge": "+2", "metals_about_the_vacant_site_in_the_perfect_film": "InGaZn2", "atoms_within_4_Å_of_the_defect_or_described_below,_by_their_numbers_in_this_cell,_xyz_in_Å": "the vacant site: 0.00 0.00 0.00; Zn 53: -1.57 1.59 0.92; O 140: -2.31 0.52 -0.52; In 16: 1.80 1.67 -0.11; Zn 39: 1.02 -0.71 -2.45; O 85: 2.39 0.45 1.47; O 86: 0.09 2.67 0.96; Zn 52: 1.80 -1.46 1.79; Ga 33: -1.31 -0.99 2.46; O 73: 2.33 0.54 -1.81; O 88: 0.78 2.61 -1.67; O 109: -1.56 0.73 2.74; O 82: 0.20 -2.38 -2.20; O 150: -2.37 -1.88 1.26; O 104: 2.09 -2.65 0.29; O 98: 0.21 -1.82 2.88; In 9: -3.61 -1.07 -0.36; Ga 22: 1.11 -3.47 -1.06; Ga 24: -2.99 1.82 -1.65; O 87: 0.41 0.55 -3.83", "about_this_form": ["The film doesn't go back once this defect is undone, so its changes include a lasting rearrangement."], "O": "atom 98", "is": "the most changed O within 4 Å", "neighbours_(and_how_many_O_each_metal_has)": "Ga at 1.78 Å (3 O), Zn at 1.96 Å (4 O), Zn at 2.02 Å (4 O)", "from_the_defect_Å": 3.41, "in_the_perfect_film": "Ga at 1.80 Å (4 O), Zn at 1.91 Å (4 O), Zn at 1.95 Å (4 O)", "moved_from_there_Å": 0.41, "initial-state_shift_in_r²SCAN_eV": 0.49, "of_which_the_change_from_the_perfect_film_eV": 0.69, "absorption_in_the_perfect_film": {"cross-section_in_Mb_at_every_0.5_eV_from_528_eV": {"r²SCAN, whole hole": "0.00 0.00 0.00 0.00 0.00 0.01 0.03 0.08 0.18 0.35 0.55 0.71 0.79 0.90 0.94 0.91 0.93 0.91 0.88 0.90 0.85 0.74 0.65 0.64 0.66 0.61 0.53 0.46 0.40 0.35 0.33 0.32 0.32 0.30 0.28 0.26 0.28 0.33 0.35 0.36 0.36", "r²SCAN, half a hole": "0.00 0.00 0.00 0.00 0.01 0.02 0.05 0.10 0.19 0.32 0.47 0.58 0.70 0.83 0.83 0.85 0.91 0.94 1.02 1.11 1.09 0.95 0.91 0.94 0.94 0.83 0.70 0.61 0.52 0.47 0.44 0.42 0.40 0.35 0.33 0.33 0.36 0.38 0.40 0.40 0.38", "LAK, whole hole": "0.00 0.00 0.00 0.00 0.00 0.01 0.04 0.10 0.21 0.39 0.61 0.75 0.80 0.86 0.89 0.90 0.91 0.86 0.83 0.85 0.81 0.70 0.61 0.62 0.64 0.60 0.53 0.44 0.38 0.33 0.32 0.31 0.31 0.30 0.27 0.26 0.28 0.32 0.34 0.35 0.35"}, "peaks_in_eV_(and_Mb)": {"r²SCAN, whole hole": "534.8 (0.95)", "r²SCAN, half a hole": "537.6 (1.12), 539.7 (0.95)", "LAK, whole hole": "535.8 (0.92)"}, "edge_eV": {"r²SCAN, whole hole": 532.23, "r²SCAN, half a hole": 532.27, "LAK, whole hole": 532.12}, "mean_energy_eV": {"r²SCAN, whole hole": 538.56, "r²SCAN, half a hole": 538.98, "LAK, whole hole": 538.48}}, "absorption_with_the_defect": {"cross-section_in_Mb_at_every_0.5_eV_from_528_eV": {"r²SCAN, whole hole": "0.00 0.00 0.00 0.00 0.00 0.04 0.18 0.33 0.41 0.68 0.87 0.72 0.62 0.67 0.69 0.68 0.73 0.77 0.77 0.72 0.68 0.73 0.75 0.69 0.68 0.68 0.62 0.50 0.41 0.36 0.32 0.29 0.26 0.27 0.29 0.30 0.30 0.33 0.37 0.41 0.42", "r²SCAN, half a hole": "0.00 0.00 0.00 0.00 0.01 0.04 0.13 0.25 0.44 0.70 0.83 0.78 0.74 0.73 0.70 0.71 0.77 0.82 0.83 0.82 0.83 0.89 0.86 0.86 0.94 0.95 0.82 0.67 0.57 0.49 0.42 0.34 0.31 0.32 0.33 0.34 0.36 0.39 0.42 0.44 0.46", "LAK, whole hole": "0.00 0.00 0.00 0.00 0.01 0.08 0.25 0.33 0.49 0.80 0.80 0.61 0.61 0.68 0.68 0.67 0.70 0.71 0.71 0.68 0.66 0.73 0.75 0.66 0.63 0.62 0.57 0.48 0.40 0.35 0.32 0.29 0.27 0.27 0.29 0.30 0.30 0.33 0.38 0.40 0.41"}, "peaks_in_eV_(and_Mb)": {"r²SCAN, whole hole": "533.0 (0.87), 536.7 (0.78), 538.9 (0.76)", "r²SCAN, half a hole": "533.0 (0.83), 538.6 (0.89), 540.3 (0.96)", "LAK, whole hole": "532.7 (0.86), 536.7 (0.71), 538.8 (0.76)"}, "edge_eV": {"r²SCAN, whole hole": 531.18, "r²SCAN, half a hole": 531.49, "LAK, whole hole": 531.0}, "mean_energy_eV": {"r²SCAN, whole hole": 538.42, "r²SCAN, half a hole": 538.71, "LAK, whole hole": 538.36}}, "change_from_the_perfect_film_eV": {"edge": {"r²SCAN, whole hole": -1.05, "r²SCAN, half a hole": -0.78, "LAK, whole hole": -1.12}, "mean energy": {"r²SCAN, whole hole": -0.14, "r²SCAN, half a hole": -0.27, "LAK, whole hole": -0.13}}, "run_times": ["r²SCAN ground state, with core levels and field gradients, in VASP, 2 runs (161 to 162 atoms): 488 to 608 s each on 16 vCPUs (AMD EPYC, Intel Xeon).", "r²SCAN single point with a core hole, and its absorption at that density, in VASP, 2 runs (161 to 162 atoms): 2,062 to 2,437 s each on 16 vCPUs (AMD EPYC).", "r²SCAN single point with half a core hole, and its absorption at that density, in VASP, 2 runs (161 to 162 atoms): 1,723 to 2,919 s each on 16 vCPUs (AMD EPYC, Intel Xeon).", "LAK single point with a core hole, and its absorption at that density, in VASP, 2 runs (161 to 162 atoms): 1,837 to 2,064 s each on 16 vCPUs (AMD EPYC, Intel Xeon).", "LAK ground state, with core levels and field gradients, in VASP, 2 runs (161 to 162 atoms): 752 to 967 s each on 16 vCPUs (AMD EPYC, Intel Xeon)."]}